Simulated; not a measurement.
{"formula": "V2Rh3Ir3", "space_group": "Pmmm", "property": "orbital make-up of the electronic states", "method": {"name": "r²SCAN, with Löwdin's projections of the states", "program": "our DFT code", "known_error": "In our tests on 61 crystals, our DFT code and VASP agreed within 0.05 eV on a centre and 1 point on a share nine times in ten, but another choice of orbitals often changes a share by 10 to 60% of itself, and typically moves a centre by 0.1 eV, or by 0.3 for an early metal's d and 0.7 for a metal's p."}, "notes": ["Our DFT code projects the states on free atoms' orbitals, made orthogonal by Löwdin's method, and our own script averages over energy, so counts and shares are approximate.", "A shell's centre is the mean energy of the middle 80% of its filled states, over all its element's atoms, and its marks are the means around their 10% and 90% points. Its count includes its share of the bonds, so a formally empty shell has one too.", "Energies are from the Fermi level, and states are counted down to −12 eV, or −17 for V 3d. A shell may have gaps between its marks, so its centre is a mean and needn't be a level. Weight in a distant band can pull a mark far out, and the centre too.", "Densities of states are of both spins, and are converged to about 5%, except beside narrow peaks and in dips. Those at the Fermi level are averaged over about 0.1 eV, so beside a steep edge they take in its tail.", "The rest of the states lies in shells that aren't named, such as most elements' outer s, or in no orbital, as between the atoms. Most metals' empty p shells aren't projected on, so their neighbours' counts and shares take in part of that weight.", "These states are calculated without spin–orbit coupling, which would split Ir 5d."], "structure": {"cell": {"a": 3.773, "b": 3.79, "c": 7.622}, "sites": [["V", "2q", 0, 0, 0.2501], ["Rh", "1b", 0.5, 0, 0], ["Rh", "1e", 0, 0.5, 0], ["Rh", "1g", 0, 0.5, 0.5], ["Ir", "1d", 0.5, 0, 0.5], ["Ir", "2t", 0.5, 0.5, 0.2499]], "relaxed_in": "r²SCAN", "starting_structure": "a calculated one from the Alexandria database"}, "values": {"filled_shells": {"V 3d": {"electrons_per_atom": 3.8, "centre_eV": -2.62, "lower_mark_eV": -5.6, "upper_mark_eV": -0.7}, "Rh 4d": {"electrons_per_atom": 8.2, "centre_eV": -3.36, "lower_mark_eV": -5.8, "upper_mark_eV": -1.1}, "Ir 5d": {"electrons_per_atom": 7.9, "centre_eV": -3.67, "lower_mark_eV": -6.0, "upper_mark_eV": -1.1}}, "states_at_the_fermi_level_per_eV_per_atom": 0.46, "mean_states_per_eV_per_atom_in_ranges_from_the_fermi_level": {"−1.5 to 0 eV": 0.93, "−0.3 to 0 eV": 0.51, "0 to 0.3 eV": 0.51, "0 to 1.5 eV": 1.25}, "shares_at_the_fermi_level_percent": {"Ir 5d": 32, "Rh 4d": 30, "V 3d": 29, "the rest": 8}, "states_at_the_fermi_level_per_eV_per_atom_of_its_element": {"V 3d": 0.54, "Rh 4d": 0.36, "Ir 5d": 0.4}}, "ground_state": {"method": "r²SCAN", "program": "our DFT code", "energy_above_hull_meV_per_atom": 8, "magnetic_order": "none"}, "notes_on_the_results": {"notes": ["Within 1.5 eV of the Fermi level the density of states, per eV and atom and averaged over about 0.1 eV, is highest (1.73) at +0.65 eV. Within 1.5 eV of the Fermi level it is lowest (0.46) at the Fermi level."]}, "run_times": {"this_property": ["Our DFT code, r²SCAN single point with density of states (8 atoms, 450 k-points, 2,601-point k-mesh for the density of states): 43 s on 16 vCPUs (Intel Xeon)."]}}